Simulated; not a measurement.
{"formula": "C15H16O4S", "space_group": "P-1", "property": "spin–orbit splittings at the band edges", "method": {"name": "r²SCAN with spin–orbit coupling", "program": "dft", "known_error": "In our tests on 11 semiconductors with no atom heavier than tellurium, r²SCAN's split-off energies were typically 5% under the measured ones (in Carrier and Wei, arXiv:cond-mat/0403409), while its gaps are usually too narrow, and its spin splittings have had only one test against measurement (Sakano et al., arXiv:1205.3005)."}, "notes": ["The bands, and so the gap, were made self-consistent with spin–orbit coupling, with no atom moved.", "The crystal has an inversion, which with time reversal keeps every level twofold, so no band's spins are split.", "Coordinates of k are in the reciprocal axes of the conventional cell.", "The remaining notes are on the crystal's structure and ground state.", "In a crystal of molecules, the gap in r²SCAN+rVV10 was typically 35 to 45% narrower than by G₀W₀ in our tests."], "values": {"r²SCAN_gap_without_the_coupling_eV": 3.26, "r²SCAN_gap_with_the_coupling_eV": 3.26, "valence_top_at": "near k = (0.42, 0.17, −0.08)", "conduction_bottom_at": "near k = (0.38, 0.08, 0.38)", "valence_spin_splitting_meV": 0, "valence_spin_splitting_coefficient_α_eV_Å": 0, "conduction_spin_splitting_meV": 0, "conduction_spin_splitting_coefficient_α_eV_Å": 0}, "structure": {"cell": {"a": 7.684, "b": 8.634, "c": 10.664, "alpha": 94.23, "beta": 96.93, "gamma": 108.01}, "sites": [["C", "2i", 0.0221, 0.2777, 0.0789], ["C", "2i", 0.0553, 0.5964, 0.7343], ["C", "2i", 0.0601, 0.3341, 0.2086], ["C", "2i", 0.1365, 0.7091, 0.9928], ["C", "2i", 0.1334, -0.0132, 0.3534], ["C", "2i", 0.1513, 0.2089, 0.017], ["C", "2i", 0.2105, 0.5823, 0.8087], ["C", "2i", 0.231, 0.8988, 0.4383], ["C", "2i", 0.2534, 0.6394, 0.9379], ["C", "2i", 0.2585, 0.7549, 0.3904], ["C", "2i", 0.2964, 0.961, 0.5655], ["C", "2i", 0.3464, 0.6715, 0.4688], ["C", "2i", 0.3866, 0.8796, 0.6451], ["C", "2i", 0.408, 0.7334, 0.595], ["C", "2i", 0.403, 0.0607, 0.826], ["H", "2i", 0.0248, 0.5523, 0.6338], ["H", "2i", -0.0012, 0.9028, 0.3077], ["H", "2i", 0.0767, 0.1177, -0.0636], ["H", "2i", 0.111, 0.0901, 0.4064], ["H", "2i", 0.1681, 0.7536, 0.0935], ["H", "2i", 0.2554, 0.3066, 0.9814], ["H", "2i", 0.1824, 0.3241, 0.2651], ["H", "2i", 0.2084, 0.7055, 0.2916], ["H", "2i", 0.214, 0.0331, 0.2784], ["H", "2i", 0.2264, 0.1535, 0.084], ["H", "2i", 0.2524, 0.0292, 0.8111], ["H", "2i", 0.279, 0.0751, 0.6012], ["H", "2i", 0.3654, 0.5576, 0.434], ["H", "2i", 0.3743, 0.627, 0.9942], ["H", "2i", 0.4648, 0.1755, 0.7877], ["H", "2i", 0.4535, 0.0735, 0.9273], ["O", "2i", 0.2527, 0.3773, 0.6329], ["O", "2i", 0.4554, 0.9304, 0.7693], ["O", "2i", 0.4842, 0.4598, 0.83], ["O", "2i", 0.4941, 0.6511, 0.678], ["S", "2i", 0.3586, 0.4985, 0.7363]], "relaxed_in": "r²SCAN+rVV10", "starting_structure": "a measured one from the Crystallography Open Database"}, "ground_state": {"method": "r²SCAN+rVV10", "program": "dft", "energy_above_hull_meV_per_atom": 205, "magnetic_order": "none"}, "notes_on_the_results": {"notes": ["Without the coupling, neither edge is a threefold level that lies clear of the other bands, so no split-off energy is given.", "The remaining notes are on the crystal's structure and ground state.", "Its volume ends 9% smaller than in the measured structure from which it began. The calculation leaves out thermal and zero-point expansion."]}, "run_times": {"this_property": ["r²SCAN single point, 2 runs (72 atoms): 9 s (18 k-points) and 18 s (60 k-points) on 16 vCPUs (AMD EPYC).", "r²SCAN single point with band energies, 3 runs (72 atoms, 18 k-points): from 11 s (bands at 38 k-points) to 26 s (bands at 78 k-points) on 16 vCPUs (AMD EPYC), summing to 50 s.", "r²SCAN+SOC single point with band energies (72 atoms, 18 k-points, with a search for the band edges over many further k-points): 32 s on 16 vCPUs (AMD EPYC).", "Together these used 29 vCPU-minutes."]}}